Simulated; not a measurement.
{"step": "ZnF* → Zn* + F*", "face": "Pt(111)", "about": "Part of a network of reactions for the thermal atomic layer deposition of Pt on itself. The slab was cut from the crystal at rev-vdW-DF2's lattice (a = 3.954 Å), and is 6.8 Å thick, with its lowest 50% of atoms held. In rev-vdW-DF2's tests of this slab with Cl, CO and an adatom, a finer k-mesh than the energies' moved an energy of adsorption by up to 0.02 eV (1.5%), a wider cell (where the site was the same) by 0.03 eV (1.7%), and more held layers by 0.04 eV (2.7%), where the percentages are of those energies' mean size.", "method": "Plane-wave PAW DFT in our DFT code. rev-vdW-DF2 made the structures and vibrations, from starts that learned potentials proposed, and r²SCAN+rVV10, optB88-vdW and RPBE are single points on those structures. optB88-vdW is close kin to rev-vdW-DF2, so their agreement shows little, and RPBE has no dispersion, so it binds large fragments too weakly. A star marks what is adsorbed. Each fragment is alone in its cell on a clean face, where a film that grows is crowded and rough. Energies are electronic, with no zero-point energy unless they say so. The slab is Pt76, with its lowest 38 atoms held, in a cell of 1.29 nm² by 22.5 Å, with a dipole correction. Its k-mesh is 2×2 shifted for structures and 3×3 shifted for energies, which are extrapolated from a Gaussian smearing of 0.2 eV. Each energy had a search for lower electronic states. rev-vdW-DF2's also tested for a magnet, and the other methods have spin only where it found one. Wavenumbers are with the slab held still, so by the reduced mass the stretch of a bond to one of its atoms is too low, by up to about half where that atom is much the lighter. Reactants and products are each at their lowest found, and apart, from runs that aren't among those timed here. Atoms count as bonded within 1.22 times the sum of their covalent radii plus 0.1 Å, and hollows of different stacking aren't told apart.", "search": "The learned potential PET-MAD began 18 scans and 40 guesses with the bonds half made, and refined the lowest, which it also tried at 24 other places. Another learned potential climbed from 32 copies of the lowest tops. DFT tried 3 of the lowest paths, and a lower one may exist. Moves between sites and conformers are taken to be faster than the step. One calculator jumped between all these structures, which is the likely cause of any warning on its trajectory's energy.", "known_errors": ["Against 15 barriers of small molecules on Ru, Rh, Ir and NiAl, derived from measurements (three are those of functionals that match molecular beams, one of them RPBE), the mean absolute error was 0.41 eV (46% of the mean size) in rev-vdW-DF2, 0.50 (55%) in r²SCAN+rVV10, 0.35 (39%) in optB88-vdW and 0.16 (18%) in RPBE. On average rev-vdW-DF2 put the 7 from the gas 0.56 eV (77%) too low, the 5 splittings on the surface 0.29 eV (31%) too low and the 3 recombinations 0.28 eV (22%) too high. In rev-vdW-DF2, 29 differences between them of over 0.2 eV (0.87 on average) were 58% off, and 86% had the right sign. So rev-vdW-DF2 missed our pass mark (0.2 eV and 25%, with differences under 50% off and 85% right in sign). RPBE met it. Trends between faces are barely tested. No measured case had a halogen, a precursor or a large ligand, or was on Mo or a silicide.", "In all 26 whole reactions that were checked against tabulated enthalpies (of metal halides, carbonyls and RuO₄), all four methods put the way from the gaseous precursor to the film too far uphill, by a mean 1.6 to 1.9 eV a molecule (47% to 57% of the mean size). Their spread doesn't show this error, and how it's shared among the steps is unknown.", "A random 162 steps were searched again on PET-MAD alone, about three times as hard and from another seed. In rev-vdW-DF2 its top was over 0.1 eV lower (about 14% of a typical barrier) in 24, and that much higher in 11. Only 10 of the lower ones were converged saddles that lead to the products, and those were at most 0.5 eV lower.", "As a test of the program alone, VASP made r²SCAN+rVV10 single points on the same structures for 1099 steps of smaller fragments without spin. Its barriers differed from our DFT code's by a mean 0.004 eV (0.6% of their mean size), and by at most 0.03."], "outcome": "The top is a saddle that was converged on DFT's forces, with a negative curvature along its mode. DFT relaxations from its two sides gave the structures before and after it. Those could stop at 0.05 eV/Å, so either may be a shelf and no true minimum.", "top_above_the_reactants_eV": {"rev-vdW-DF2": 1.24, "r²SCAN+rVV10": 1.33, "optB88-vdW": 1.24, "RPBE": 1.47, "range": "0.23 eV, 17% of their mean size (0.09 eV without RPBE)"}, "reaction_energy_eV": {"rev-vdW-DF2": 1.16, "r²SCAN+rVV10": 1.2, "optB88-vdW": 1.18, "RPBE": 1.4, "range": "0.24 eV, 19% of their mean size (0.04 eV without RPBE)", "signs": "agree"}, "rates": {"about": "By transition-state theory, at kT/h over the highest in free energy of the top and the two sides, with no tunnelling, diffusion or count of equivalent paths. Where two fragments meet, a constant is per site, and is to be multiplied by both coverages. The adsorbate's atoms vibrate harmonically on a rigid slab, with imaginary modes and those under 50 cm⁻¹ raised to that, which understates the entropy of what is loosely bound.", "°C": [200, 300, 400], "forward": {"rev-vdW-DF2_zero_point_change_to_the_top_eV": -0.01, "rev-vdW-DF2_prefactor_over_the_top_at_300_°C_per_s": "5.5e+11", "log10_rate_constant_per_s": {"rev-vdW-DF2": [-1.4, 0.9, 2.5], "r²SCAN+rVV10": [-2.4, 0.1, 1.8], "optB88-vdW": [-1.4, 0.9, 2.5], "RPBE": [-3.8, -1.1, 0.8], "range": [2.4, 2.0, 1.7], "range_without_RPBE": [1.0, 0.8, 0.7]}}, "backward": {"rev-vdW-DF2_zero_point_change_to_the_top_eV": -0.01, "rev-vdW-DF2_prefactor_over_the_top_at_300_°C_per_s": "2.0e+12", "log10_rate_constant_per_s": {"rev-vdW-DF2": [11.5, 11.6, 11.7], "r²SCAN+rVV10": [10.9, 11.2, 11.3], "optB88-vdW": [11.7, 11.8, 11.9], "RPBE": [11.7, 11.8, 11.9], "range": [0.8, 0.6, 0.6], "range_without_RPBE": [0.8, 0.6, 0.6]}}}, "in_rev-vdW-DF2": {"apart": {"ZnF*": "Zn to 3 Pt", "Zn*": "Zn to 3 Pt", "F*": "F to 1 Pt"}, "along_the_path": {"before": {"eV_against_the_top_on_the_structures_mesh": -1.24, "parting_Zn1–F2_Å": 1.76, "bonded": "Zn to 3 Pt"}, "top": {"eV_against_the_top_on_the_structures_mesh": 0.0, "parting_Zn1–F2_Å": 3.62, "bonded": "Zn to 2 Pt; F to 1 Pt"}, "after": {"eV_against_the_top_on_the_structures_mesh": -0.12, "parting_Zn1–F2_Å": 4.26, "bonded": "Zn to 3 Pt; F to 1 Pt"}}, "at_the_top": {"bonds_to_the_slab_Å": {"Zn1–Pt(s)": [2.46, 2.47], "F2–Pt(s)": [1.99]}, "bader_charge_e": -0.03, "bader_charges_e": {"Zn1": 0.53, "F2": -0.57}, "work_function_eV": {"clean": 5.95, "with_it": 5.74}, "d_band_centre_of_the_bonded_atoms_when_clean_eV": -2.18, "largest_move_of_a_slab_atom_Å": 0.09, "wavenumbers_cm-1": "57i 89 94 124 183 457", "structure_Å": "Zn1 0.00 0.00 1.96; F2 2.11 2.93 2.05; Pt(s) 0.20 -1.51 0.01; Pt(s) -0.16 1.43 -0.03; Pt(s) 2.12 3.04 0.07"}}, "run_times": ["a search for a fragment's poses with the learned potential PET-MAD (78 atoms): 100 s on 16 vCPUs (Intel Xeon).", "a search for a step's saddles with the learned potential PET-MAD (78 atoms): 647 s on 16 vCPUs (AMD EPYC).", "rev-vdW-DF2 search for a saddle and its ends in our DFT code, with the learned potential PET-MAD choosing the steps, 2 runs (78 atoms): 1,203 to 2,199 s each on 16 vCPUs (AMD EPYC, Intel Xeon).", "rev-vdW-DF2 relaxation of a slab in our DFT code (76 atoms): 85 s on 16 vCPUs (Intel Xeon).", "rev-vdW-DF2 single point on a slab in our DFT code, with a search for lower electronic states, 3 runs (76 to 78 atoms): 46 to 1,291 s each on 16 vCPUs (AMD EPYC, Intel Xeon).", "r²SCAN+rVV10 single point on a slab in our DFT code, with a search for lower electronic states, 2 runs (76 to 78 atoms): 208 to 258 s each on 16 vCPUs (AMD EPYC).", "optB88-vdW single point on a slab in our DFT code, with a search for lower electronic states, 2 runs (76 to 78 atoms): 71 to 217 s each on 16 vCPUs (AMD EPYC, Intel Xeon).", "RPBE single point on a slab in our DFT code, with a search for lower electronic states, 2 runs (76 to 78 atoms): 57 to 78 s each on 16 vCPUs (AMD EPYC).", "searches for saddles and their ends with a learned potential, and not DFT (78 atoms): 10 s on one shared H100.", "rev-vdW-DF2 force constants of an adsorbate by finite differences in our DFT code (78 atoms): 271 s on 16 vCPUs (Intel Xeon)."]}